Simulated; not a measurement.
{"formula": "SbS2", "space_group": "C2/m", "property": "infrared spectrum", "method": {"name": "r²SCAN+rVV10, from the harmonic vibrations at Γ and the Born charges, with the response to a field in r²SCAN", "program": "dft", "known_error": "In our tests of r²SCAN on 200 measured infrared and Raman lines of 41 crystals, half of the frequencies were within 1.6% and nine in ten within 7%, soft ones worst, but no intensity was compared with a measurement."}, "notes": ["By symmetry, the optical modes are 12Ag + 6Bg, seen in Raman spectra alone; and 5Au + 10Bu, seen in infrared spectra alone.", "Only a few kinds of bond are examined in naming a mode's motion, so it may also stretch others.", "The lines are at their harmonic, transverse frequencies. Stability away from Γ wasn't calculated. Intensities are areas, averaged over directions and for a mole of the formula as it's written. A relative one has the largest as 100, and is null where symmetry forbids the line. Brackets give the direction of the field that is absorbed. Only the main shares of the kinetic energy are given.", "The values leave out spin–orbit coupling.", "The remaining notes are on the crystal's structure and ground state.", "The gap in r²SCAN+rVV10 is typically 20 to 30% too narrow, by our tests."], "caution": "Some of these results are doubtful; see the notes after them.", "structure": {"cell": {"a": 15.302, "b": 3.91, "c": 11.586, "beta": 124.03}, "sites": [["Sb", "4i", 0.1174, 0, 0.4148], ["Sb", "4i", 0.1868, 0, 0.0783], ["S", "4i", 0.168, 0, 0.8527], ["S", "4i", 0.2874, 0, 0.6442], ["S", "4i", 0.4187, 0, 0.4486], ["S", "4i", 0.4686, 0, 0.0597]], "relaxed_in": "r²SCAN+rVV10", "starting_structure": "a calculated one from the Open Quantum Materials Database"}, "values": {"infrared_active_lines": 15, "strongest_line_cm-1": 24, "its_intensity_km_per_mol": 876, "total_intensity_km_per_mol": 1762, "highest_polar_longitudinal_frequency_cm-1": 344, "lines": [{"frequency_cm-1": 22, "symmetry": "Au (∥ b)", "relative_intensity": 4, "raman_active": false, "kinetic_energy": "Sb 95%"}, {"frequency_cm-1": 24, "symmetry": "Au (∥ b)", "relative_intensity": 100, "raman_active": false, "kinetic_energy": "S 69%, Sb 31%", "motion": "stretches Sb–S"}, {"frequency_cm-1": 37, "symmetry": "Bu (⊥ b)", "relative_intensity": 0, "raman_active": false, "kinetic_energy": "Sb 66%, S 34%"}, {"frequency_cm-1": 47, "symmetry": "Bg", "relative_intensity": null, "raman_active": true, "kinetic_energy": "Sb 98%"}, {"frequency_cm-1": 49, "symmetry": "Bg", "relative_intensity": null, "raman_active": true, "kinetic_energy": "Sb 99%"}, {"frequency_cm-1": 62, "symmetry": "Bu (⊥ b)", "relative_intensity": 0, "raman_active": false, "kinetic_energy": "Sb 68%, S 32%"}, {"frequency_cm-1": 68, "symmetry": "Ag", "relative_intensity": null, "raman_active": true, "kinetic_energy": "Sb 81%, S 19%"}, {"frequency_cm-1": 75, "symmetry": "Ag", "relative_intensity": null, "raman_active": true, "kinetic_energy": "Sb 82%, S 18%"}, {"frequency_cm-1": 77, "symmetry": "Au (∥ b)", "relative_intensity": 14, "raman_active": false, "kinetic_energy": "S 92%", "motion": "stretches Sb–S"}, {"frequency_cm-1": 121, "symmetry": "Bg", "relative_intensity": null, "raman_active": true, "kinetic_energy": "S 100%", "motion": "turns S₂ groups"}, {"frequency_cm-1": 137, "symmetry": "Bu (⊥ b)", "relative_intensity": 3, "raman_active": false, "kinetic_energy": "S 83%, Sb 17%", "motion": "shifts S₂ groups"}, {"frequency_cm-1": 138, "symmetry": "Bu (⊥ b)", "relative_intensity": 0, "raman_active": false, "kinetic_energy": "S 80%, Sb 20%", "motion": "shifts S₂ groups"}, {"frequency_cm-1": 139, "symmetry": "Ag", "relative_intensity": null, "raman_active": true, "kinetic_energy": "Sb 87%"}, {"frequency_cm-1": 144, "symmetry": "Bg", "relative_intensity": null, "raman_active": true, "kinetic_energy": "S 98%", "motion": "turns S₂ groups"}, {"frequency_cm-1": 154, "symmetry": "Ag", "relative_intensity": null, "raman_active": true, "kinetic_energy": "Sb 87%"}, {"frequency_cm-1": 184, "symmetry": "Bu (⊥ b)", "relative_intensity": 32, "raman_active": false, "kinetic_energy": "S 81%, Sb 19%", "motion": "shifts S₂ groups"}, {"frequency_cm-1": 188, "symmetry": "Au (∥ b)", "relative_intensity": 0, "raman_active": false, "kinetic_energy": "S 100%", "motion": "stretches Sb–S"}, {"frequency_cm-1": 196, "symmetry": "Au (∥ b)", "relative_intensity": 2, "raman_active": false, "kinetic_energy": "S 100%", "motion": "stretches Sb–S"}, {"frequency_cm-1": 201, "symmetry": "Bu (⊥ b)", "relative_intensity": 11, "raman_active": false, "kinetic_energy": "S 81%, Sb 19%", "motion": "shifts S₂ groups"}, {"frequency_cm-1": 226, "symmetry": "Ag", "relative_intensity": null, "raman_active": true, "kinetic_energy": "S 82%, Sb 18%", "motion": "stretches Sb–S"}, {"frequency_cm-1": 232, "symmetry": "Ag", "relative_intensity": null, "raman_active": true, "kinetic_energy": "S 80%, Sb 20%", "motion": "stretches Sb–S"}, {"frequency_cm-1": 235, "symmetry": "Bu (⊥ b)", "relative_intensity": 16, "raman_active": false, "kinetic_energy": "S 91%", "motion": "stretches Sb–S"}, {"frequency_cm-1": 237, "symmetry": "Bg", "relative_intensity": null, "raman_active": true, "kinetic_energy": "S 100%", "motion": "stretches Sb–S"}, {"frequency_cm-1": 240, "symmetry": "Bg", "relative_intensity": null, "raman_active": true, "kinetic_energy": "S 100%", "motion": "stretches Sb–S"}, {"frequency_cm-1": 242, "symmetry": "Bu (⊥ b)", "relative_intensity": 4, "raman_active": false, "kinetic_energy": "S 91%", "motion": "stretches Sb–S"}, {"frequency_cm-1": 274, "symmetry": "Ag", "relative_intensity": null, "raman_active": true, "kinetic_energy": "S 96%", "motion": "turns S₂ groups"}, {"frequency_cm-1": 275, "symmetry": "Ag", "relative_intensity": null, "raman_active": true, "kinetic_energy": "S 96%", "motion": "turns S₂ groups"}, {"frequency_cm-1": 321, "symmetry": "Bu (⊥ b)", "relative_intensity": 8, "raman_active": false, "kinetic_energy": "S 79%, Sb 21%", "motion": "stretches Sb–S"}, {"frequency_cm-1": 324, "symmetry": "Ag", "relative_intensity": null, "raman_active": true, "kinetic_energy": "S 91%", "motion": "stretches Sb–S"}, {"frequency_cm-1": 332, "symmetry": "Ag", "relative_intensity": null, "raman_active": true, "kinetic_energy": "S 92%", "motion": "stretches Sb–S"}, {"frequency_cm-1": 337, "symmetry": "Bu (⊥ b)", "relative_intensity": 5, "raman_active": false, "kinetic_energy": "S 79%, Sb 21%", "motion": "stretches Sb–S"}, {"frequency_cm-1": 476, "symmetry": "Ag", "relative_intensity": null, "raman_active": true, "kinetic_energy": "S 100%", "motion": "stretches S–S"}, {"frequency_cm-1": 482, "symmetry": "Ag", "relative_intensity": null, "raman_active": true, "kinetic_energy": "S 100%", "motion": "stretches S–S"}]}, "ground_state": {"method": "r²SCAN+rVV10", "program": "dft", "energy_above_hull_meV_per_atom": 7, "magnetic_order": "none"}, "notes_on_the_results": {"notes": ["The Born charges, as means over directions and each element's atoms, are 4.52 for Sb and −2.26 for S. A line's dipole needn't follow from the mean Born charges, since their principal values run from 2.26 to 6.74 for Sb and from −3.81 to −0.19 for S.", "The polar mode at 24 cm⁻¹ is so soft that a small error in the forces would move it far."]}, "run_times": {"this_property": ["r²SCAN+rVV10 finite-difference Γ-point phonons with their ground state (12 atoms, 54 k-points): 78 s on 16 vCPUs (AMD EPYC).", "r²SCAN DFPT permittivity and Born charges with their ground state (12 atoms, 54 k-points, further k-points of its own for the field's response): 45 s on 16 vCPUs (AMD EPYC).", "Together these used 33 vCPU-minutes."]}}